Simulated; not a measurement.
{"formula": "PdCrTe3", "space_group": "R-3", "property": "band gap", "method": {"name": "HSE06, without phonons or spin–orbit coupling", "program": "dft", "known_error": "In our tests HSE06 left no gap in two magnets that are measured to have one of about 1 eV or more."}, "notes": ["The calculation keeps the crystal's symmetry, so it could miss a gap that needs orbitals or charges to order, or atoms to pair.", "The remaining notes are on the crystal's structure and ground state.", "r²SCAN can give a metal moments that are too large, or that the real one lacks, and can choose the wrong order."], "structure": {"cell": {"a": 7.039, "c": 17.412}, "sites": [["Pd", "6c", 0, 0, 0.1562], ["Cr", "6c", 0, 0, 0.3436], ["Te", "18f", -0.0031, 0.3146, 0.252]], "relaxed_in": "r²SCAN", "starting_structure": "a calculated one from the Alexandria database"}, "values": {"band_gap_eV": 0.0}, "ground_state": {"method": "r²SCAN", "program": "dft", "energy_above_hull_meV_per_atom": 91, "band_gap_eV": 0.0, "band_gap_with_spin_orbit_eV": 0.0, "magnetic_order": "antiferromagnetic"}, "run_times": {"this_property": ["HSE06 single point with band energies, 2 runs (20 atoms, 32 k-points, bands at 8 k-points, spin-polarised): 2.6 to 3.7 min each on 32 vCPUs (Intel Xeon).", "PBEsol+U single point, 6 runs (20 atoms, 4 k-points, spin-polarised): 10 to 33 s each on 4 vCPUs (Intel Xeon), summing to 1.9 min.", "PBEsol+U search for the lowest filling of the orbitals (20 atoms, 4 k-points, spin-polarised, light settings): 34 s on 4 vCPUs (Intel Xeon).", "Together these used 3.5 vCPU-hours."]}}